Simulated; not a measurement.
{"series": "A free film of Hf0.5Zr0.5O2 with faces that come from the fluorite cube's {110}, 8 layers of cations thick, at its crystal's own lattice, bare", "what_changes": "the phase and its face", "about": "These values are gathered from the members' own records, and the series may have further members that aren't given here. A pair of members is compared in the methods that have both. The methods disagree on it if two put it in opposite orders, each by more than any stated margin, and it's otherwise too close to tell if one is within that margin. Signs are counted likewise. A percentage is null where the mean size is within the margin. Agreement between methods doesn't show that they're right.", "quantities": [{"quantity": "the mean surface energy of its two faces, in J/m²", "methods_and_checks": ["Single points, in VASP unless another code is named, on r²SCAN+rVV10 structures that the learned potential PET-MAD searched, at 0 K with static nuclei. One-shot HSE06 is HSE06's energy and levels on r²SCAN+rVV10's orbitals, without self-consistency. r²SCAN+rVV10's bare surface energies, as means over Wulff shapes, against 17 measured on oxides, nearly all by calorimetry on powders: 28% off on average (our mark is 25%), and 7 are too large in size; the changes between them are 79% off (mark 50%), and 37 of 49 go the right way. This missed our marks. The measurements disagree too: monoclinic ZrO2 has 3.45 J/m² by its heat of solution (Radha et al., 2009), and 1.93 by that of adsorbing water (Drazin and Castro, 2015). r²SCAN+rVV10's shifts of the outer atoms, against 18 from diffraction on TiO2, Al2O3, MgO and ZnO: 64% off on average (our mark is 40%), and 12 are too large in size; 16 of 18 have the right sign. This missed our marks. A search with twice the effort, from another seed, found a lower form, by over 0.02 J/m², in 0 of 40 bare films that keep their phase. The largest gain was 0.00 J/m², or 0% of their mean surface energy. The records give the forms so found, but a film with no such start may have missed as much."], "members": [{"member": "antipolar orthorhombic (Pbca), (011)", "note": "It was cut through a plane of cations, which left at least one face grooved or stepped, with its outer plane only partly filled. Its layers here are equal groups of cations in order of their heights as cut, and one may span two planes.", "r²SCAN+rVV10": 1.897, "r²SCAN": 1.621, "PBEsol": 1.521, "LDA": 1.78, "one-shot HSE06": 1.476}, {"member": "antipolar orthorhombic (Pbca), (201)", "r²SCAN+rVV10": 1.877, "r²SCAN": 1.631, "PBEsol": 1.527, "LDA": 1.771, "one-shot HSE06": 1.519}, {"member": "antipolar orthorhombic (Pbca), (210)", "r²SCAN+rVV10": 1.964, "r²SCAN": 1.717, "PBEsol": 1.582, "LDA": 1.778, "one-shot HSE06": 1.577}, {"member": "monoclinic (P2₁/c), (-101)", "r²SCAN+rVV10": 1.726, "r²SCAN": 1.528, "PBEsol": 1.403, "LDA": 1.578, "one-shot HSE06": 1.414, "HSE06": 1.411}, {"member": "monoclinic (P2₁/c), (011)", "r²SCAN+rVV10": 1.888, "r²SCAN": 1.666, "PBEsol": 1.559, "LDA": 1.757, "one-shot HSE06": 1.547, "HSE06": 1.544}, {"member": "monoclinic (P2₁/c), (101)", "r²SCAN+rVV10": 2.008, "r²SCAN": 1.767, "PBEsol": 1.675, "LDA": 1.917, "one-shot HSE06": 1.629, "HSE06": 1.628}, {"member": "monoclinic (P2₁/c), (110)", "r²SCAN+rVV10": 1.804, "r²SCAN": 1.576, "PBEsol": 1.45, "LDA": 1.639, "one-shot HSE06": 1.443, "HSE06": 1.439}, {"member": "non-polar orthorhombic (Pbcn), (011)", "r²SCAN+rVV10": 1.944, "r²SCAN": 1.734, "PBEsol": 1.584, "LDA": 1.773, "one-shot HSE06": 1.603, "HSE06": 1.599}, {"member": "non-polar orthorhombic (Pbcn), (101)", "note": "A film that we count as having left this phase is 0.20 J/m² lower in r²SCAN+rVV10. It narrowly fails our marks itself, but is counted as keeping its phase, since it has a thicker film's faces. Any faces with which it leaves its phase are passed over, so its faces needn't be those that it has at other thicknesses.", "r²SCAN+rVV10": 1.771, "r²SCAN": 1.58, "PBEsol": 1.426, "LDA": 1.598, "one-shot HSE06": 1.523, "HSE06": 1.516}, {"member": "polar orthorhombic (Pca2₁), (011)", "note": "A film that we count as having left this phase is 0.35 J/m² lower in r²SCAN+rVV10. Its faces have over 11 μC/cm² of uncancelled charge. Any faces with which it leaves its phase are passed over, so its faces needn't be those that it has at other thicknesses."}, {"member": "polar orthorhombic (Pca2₁), (101)", "note": "A film that we count as having left this phase is 0.21 J/m² lower in r²SCAN+rVV10. Its faces have over 11 μC/cm² of uncancelled charge. Any faces with which it leaves its phase are passed over, so its faces needn't be those that it has at other thicknesses."}, {"member": "polar orthorhombic (Pca2₁), (110)", "r²SCAN+rVV10": 1.963, "r²SCAN": 1.722, "PBEsol": 1.591, "LDA": 1.784, "one-shot HSE06": 1.592, "HSE06": 1.589}, {"member": "tetragonal (P4₂/nmc), (100)", "note": "A film that we count as having left this phase is 0.30 J/m² lower in r²SCAN+rVV10. Any faces with which it leaves its phase are passed over, so its faces needn't be those that it has at other thicknesses.", "r²SCAN+rVV10": 1.901, "r²SCAN": 1.646, "PBEsol": 1.55, "LDA": 1.832, "one-shot HSE06": 1.544, "HSE06": 1.543}, {"member": "tetragonal (P4₂/nmc), (112)", "note": "It has left its phase, as it was cut, and its middle fits the polar orthorhombic (Pca2₁) crystal."}], "agreement": {"margin": 0.02, "all methods": {"on_each_member's_sign": {"agree": 11, "disagree": 0}, "on_each_pair's_order": {"agree": 32, "disagree": 6, "too_close_to_tell": 17}}, "r²SCAN against r²SCAN+rVV10": {"on_each_member's_sign": {"agree": 11, "disagree": 0}, "on_each_pair's_order": {"agree": 45, "disagree": 0, "too_close_to_tell": 10}, "mean_difference": -0.232, "mean_absolute_difference_as_percent_of_the_mean_size": 12.3, "mean_absolute_difference_in_changes_between_members_as_percent_of_their_mean_size": 29.4}, "PBEsol against r²SCAN+rVV10": {"on_each_member's_sign": {"agree": 11, "disagree": 0}, "on_each_pair's_order": {"agree": 47, "disagree": 0, "too_close_to_tell": 8}, "mean_difference": -0.352, "mean_absolute_difference_as_percent_of_the_mean_size": 18.7, "mean_absolute_difference_in_changes_between_members_as_percent_of_their_mean_size": 22.6}, "LDA against r²SCAN+rVV10": {"on_each_member's_sign": {"agree": 11, "disagree": 0}, "on_each_pair's_order": {"agree": 36, "disagree": 3, "too_close_to_tell": 16}, "mean_difference": -0.14, "mean_absolute_difference_as_percent_of_the_mean_size": 7.4, "mean_absolute_difference_in_changes_between_members_as_percent_of_their_mean_size": 45.6}, "one-shot HSE06 against r²SCAN+rVV10": {"on_each_member's_sign": {"agree": 11, "disagree": 0}, "on_each_pair's_order": {"agree": 44, "disagree": 2, "too_close_to_tell": 9}, "mean_difference": -0.352, "mean_absolute_difference_as_percent_of_the_mean_size": 18.7, "mean_absolute_difference_in_changes_between_members_as_percent_of_their_mean_size": 47.9}, "HSE06 against r²SCAN+rVV10": {"on_each_member's_sign": {"agree": 8, "disagree": 0}, "on_each_pair's_order": {"agree": 25, "disagree": 1, "too_close_to_tell": 2}, "mean_difference": -0.342, "mean_absolute_difference_as_percent_of_the_mean_size": 18.2, "mean_absolute_difference_in_changes_between_members_as_percent_of_their_mean_size": 37.0}}}, {"quantity": "the film's energy over the compound's usual crystal, in meV per cation", "methods_and_checks": ["Single points, in VASP unless another code is named, on r²SCAN+rVV10 structures that the learned potential PET-MAD searched, at 0 K with static nuclei. One-shot HSE06 is HSE06's energy and levels on r²SCAN+rVV10's orbitals, without self-consistency. r²SCAN+rVV10's bare surface energies, as means over Wulff shapes, against 17 measured on oxides, nearly all by calorimetry on powders: 28% off on average (our mark is 25%), and 7 are too large in size; the changes between them are 79% off (mark 50%), and 37 of 49 go the right way. This missed our marks. The measurements disagree too: monoclinic ZrO2 has 3.45 J/m² by its heat of solution (Radha et al., 2009), and 1.93 by that of adsorbing water (Drazin and Castro, 2015). r²SCAN+rVV10's shifts of the outer atoms, against 18 from diffraction on TiO2, Al2O3, MgO and ZnO: 64% off on average (our mark is 40%), and 12 are too large in size; 16 of 18 have the right sign. This missed our marks. A search with twice the effort, from another seed, found a lower form, by over 0.02 J/m², in 0 of 40 bare films that keep their phase. The largest gain was 0.00 J/m², or 0% of their mean surface energy. The records give the forms so found, but a film with no such start may have missed as much."], "members": [{"member": "antipolar orthorhombic (Pbca), (011)", "note": "It was cut through a plane of cations, which left at least one face grooved or stepped, with its outer plane only partly filled. Its layers here are equal groups of cations in order of their heights as cut, and one may span two planes.", "r²SCAN+rVV10": 562.0, "r²SCAN": 502.8, "PBEsol": 474.0, "LDA": 533.9, "one-shot HSE06": 475.2}, {"member": "antipolar orthorhombic (Pbca), (201)", "r²SCAN+rVV10": 568.1, "r²SCAN": 515.8, "PBEsol": 485.6, "LDA": 542.4, "one-shot HSE06": 497.0}, {"member": "antipolar orthorhombic (Pbca), (210)", "r²SCAN+rVV10": 584.5, "r²SCAN": 533.1, "PBEsol": 494.2, "LDA": 536.5, "one-shot HSE06": 506.8}, {"member": "monoclinic (P2₁/c), (-101)", "r²SCAN+rVV10": 471.9, "r²SCAN": 417.6, "PBEsol": 383.5, "LDA": 431.4, "one-shot HSE06": 386.6, "HSE06": 385.6}, {"member": "monoclinic (P2₁/c), (011)", "r²SCAN+rVV10": 553.8, "r²SCAN": 488.7, "PBEsol": 457.2, "LDA": 515.3, "one-shot HSE06": 453.7, "HSE06": 453.0}, {"member": "monoclinic (P2₁/c), (101)", "r²SCAN+rVV10": 645.0, "r²SCAN": 567.3, "PBEsol": 537.7, "LDA": 615.7, "one-shot HSE06": 523.2, "HSE06": 522.7}, {"member": "monoclinic (P2₁/c), (110)", "r²SCAN+rVV10": 538.1, "r²SCAN": 469.9, "PBEsol": 432.4, "LDA": 488.7, "one-shot HSE06": 430.2, "HSE06": 429.0}, {"member": "non-polar orthorhombic (Pbcn), (011)", "r²SCAN+rVV10": 711.1, "r²SCAN": 624.1, "PBEsol": 618.3, "LDA": 722.7, "one-shot HSE06": 559.7, "HSE06": 560.5}, {"member": "non-polar orthorhombic (Pbcn), (101)", "note": "A film that we count as having left this phase is 0.20 J/m² lower in r²SCAN+rVV10. It narrowly fails our marks itself, but is counted as keeping its phase, since it has a thicker film's faces. Any faces with which it leaves its phase are passed over, so its faces needn't be those that it has at other thicknesses.", "r²SCAN+rVV10": 697.2, "r²SCAN": 611.9, "PBEsol": 601.3, "LDA": 704.6, "one-shot HSE06": 568.2, "HSE06": 568.0}, {"member": "polar orthorhombic (Pca2₁), (011)", "note": "A film that we count as having left this phase is 0.35 J/m² lower in r²SCAN+rVV10. Its faces have over 11 μC/cm² of uncancelled charge. Any faces with which it leaves its phase are passed over, so its faces needn't be those that it has at other thicknesses.", "r²SCAN+rVV10": 633.7, "r²SCAN": 574.4, "PBEsol": 538.3, "LDA": 592.5, "one-shot HSE06": 544.4, "HSE06": 543.5}, {"member": "polar orthorhombic (Pca2₁), (101)", "note": "A film that we count as having left this phase is 0.21 J/m² lower in r²SCAN+rVV10. Its faces have over 11 μC/cm² of uncancelled charge. Any faces with which it leaves its phase are passed over, so its faces needn't be those that it has at other thicknesses.", "r²SCAN+rVV10": 672.4, "r²SCAN": 614.8, "PBEsol": 581.2, "LDA": 633.6, "one-shot HSE06": 583.9, "HSE06": 582.1}, {"member": "polar orthorhombic (Pca2₁), (110)", "r²SCAN+rVV10": 603.0, "r²SCAN": 550.0, "PBEsol": 512.8, "LDA": 556.3, "one-shot HSE06": 524.0, "HSE06": 523.6}, {"member": "tetragonal (P4₂/nmc), (100)", "note": "A film that we count as having left this phase is 0.30 J/m² lower in r²SCAN+rVV10. Any faces with which it leaves its phase are passed over, so its faces needn't be those that it has at other thicknesses.", "r²SCAN+rVV10": 644.7, "r²SCAN": 590.0, "PBEsol": 555.1, "LDA": 614.6, "one-shot HSE06": 572.2, "HSE06": 570.9}, {"member": "tetragonal (P4₂/nmc), (112)", "note": "It has left its phase, as it was cut, and its middle fits the polar orthorhombic (Pca2₁) crystal.", "r²SCAN+rVV10": 602.5, "r²SCAN": 550.3, "PBEsol": 512.0, "LDA": 552.6, "one-shot HSE06": 523.8, "HSE06": 523.4}], "agreement": {"margin": 3.0, "all methods": {"on_each_member's_sign": {"agree": 14, "disagree": 0}, "on_each_pair's_order": {"agree": 79, "disagree": 7, "too_close_to_tell": 5}}, "r²SCAN against r²SCAN+rVV10": {"on_each_member's_sign": {"agree": 14, "disagree": 0}, "on_each_pair's_order": {"agree": 87, "disagree": 1, "too_close_to_tell": 3}, "mean_difference": -62.7, "mean_absolute_difference_as_percent_of_the_mean_size": 10.3, "mean_absolute_difference_in_changes_between_members_as_percent_of_their_mean_size": 17.5}, "PBEsol against r²SCAN+rVV10": {"on_each_member's_sign": {"agree": 14, "disagree": 0}, "on_each_pair's_order": {"agree": 88, "disagree": 0, "too_close_to_tell": 3}, "mean_difference": -93.2, "mean_absolute_difference_as_percent_of_the_mean_size": 15.4, "mean_absolute_difference_in_changes_between_members_as_percent_of_their_mean_size": 9.5}, "LDA against r²SCAN+rVV10": {"on_each_member's_sign": {"agree": 14, "disagree": 0}, "on_each_pair's_order": {"agree": 87, "disagree": 1, "too_close_to_tell": 3}, "mean_difference": -31.9, "mean_absolute_difference_as_percent_of_the_mean_size": 5.7, "mean_absolute_difference_in_changes_between_members_as_percent_of_their_mean_size": 26.2}, "one-shot HSE06 against r²SCAN+rVV10": {"on_each_member's_sign": {"agree": 14, "disagree": 0}, "on_each_pair's_order": {"agree": 81, "disagree": 6, "too_close_to_tell": 4}, "mean_difference": -95.6, "mean_absolute_difference_as_percent_of_the_mean_size": 15.8, "mean_absolute_difference_in_changes_between_members_as_percent_of_their_mean_size": 33.9}, "HSE06 against r²SCAN+rVV10": {"on_each_member's_sign": {"agree": 11, "disagree": 0}, "on_each_pair's_order": {"agree": 45, "disagree": 5, "too_close_to_tell": 5}, "mean_difference": -101.0, "mean_absolute_difference_as_percent_of_the_mean_size": 16.4, "mean_absolute_difference_in_changes_between_members_as_percent_of_their_mean_size": 33.2}}}, {"quantity": "the film's gap, in eV", "methods_and_checks": ["Single points, in VASP unless another code is named, on r²SCAN+rVV10 structures that the learned potential PET-MAD searched, at 0 K with static nuclei. One-shot HSE06 is HSE06's energy and levels on r²SCAN+rVV10's orbitals, without self-consistency. The crystals' ionisation energies in HSE06, one-shot or self-consistent, against 9 from photoemission on oxides and GaN: 7% off on average (our mark is 10%), and 3 are too large in size; the changes between them are 71% off (mark 50%), and 24 of 27 go the right way. This missed our marks. A search with twice the effort, from another seed, found a lower form, by over 0.02 J/m², in 0 of 40 bare films that keep their phase. The largest gain was 0.00 J/m², or 0% of their mean surface energy. The records give the forms so found, but a film with no such start may have missed as much. One-shot gaps are wider than self-consistent ones by 10% in TiO2, 32% in CeO2, and within 5% of them in our other compounds that had both."], "members": [{"member": "antipolar orthorhombic (Pbca), (011)", "note": "It was cut through a plane of cations, which left at least one face grooved or stepped, with its outer plane only partly filled. Its layers here are equal groups of cations in order of their heights as cut, and one may span two planes.", "r²SCAN+rVV10": 3.96, "one-shot HSE06": 5.18}, {"member": "antipolar orthorhombic (Pbca), (201)", "r²SCAN+rVV10": 4.09, "one-shot HSE06": 5.28}, {"member": "antipolar orthorhombic (Pbca), (210)", "r²SCAN+rVV10": 3.97, "one-shot HSE06": 5.19}, {"member": "monoclinic (P2₁/c), (-101)", "r²SCAN+rVV10": 4.6, "one-shot HSE06": 5.81, "HSE06": 5.71}, {"member": "monoclinic (P2₁/c), (011)", "r²SCAN+rVV10": 4.2, "one-shot HSE06": 5.4, "HSE06": 5.27}, {"member": "monoclinic (P2₁/c), (101)", "r²SCAN+rVV10": 4.62, "one-shot HSE06": 5.7, "HSE06": 5.52}, {"member": "monoclinic (P2₁/c), (110)", "r²SCAN+rVV10": 4.13, "one-shot HSE06": 5.23, "HSE06": 5.09}, {"member": "non-polar orthorhombic (Pbcn), (011)", "r²SCAN+rVV10": 4.45, "one-shot HSE06": 5.67, "HSE06": 5.54}, {"member": "non-polar orthorhombic (Pbcn), (101)", "note": "A film that we count as having left this phase is 0.20 J/m² lower in r²SCAN+rVV10. It narrowly fails our marks itself, but is counted as keeping its phase, since it has a thicker film's faces. Any faces with which it leaves its phase are passed over, so its faces needn't be those that it has at other thicknesses.", "r²SCAN+rVV10": 4.37, "one-shot HSE06": 5.57, "HSE06": 5.44}, {"member": "polar orthorhombic (Pca2₁), (011)", "note": "A film that we count as having left this phase is 0.35 J/m² lower in r²SCAN+rVV10. Its faces have over 11 μC/cm² of uncancelled charge. Any faces with which it leaves its phase are passed over, so its faces needn't be those that it has at other thicknesses.", "r²SCAN+rVV10": 2.88, "one-shot HSE06": 3.98, "HSE06": 3.72}, {"member": "polar orthorhombic (Pca2₁), (101)", "note": "A film that we count as having left this phase is 0.21 J/m² lower in r²SCAN+rVV10. Its faces have over 11 μC/cm² of uncancelled charge. Any faces with which it leaves its phase are passed over, so its faces needn't be those that it has at other thicknesses.", "r²SCAN+rVV10": 2.74, "one-shot HSE06": 3.89, "HSE06": 3.61}, {"member": "polar orthorhombic (Pca2₁), (110)", "r²SCAN+rVV10": 4.02, "one-shot HSE06": 5.22, "HSE06": 5.1}, {"member": "tetragonal (P4₂/nmc), (100)", "note": "A film that we count as having left this phase is 0.30 J/m² lower in r²SCAN+rVV10. Any faces with which it leaves its phase are passed over, so its faces needn't be those that it has at other thicknesses.", "r²SCAN+rVV10": 3.65, "one-shot HSE06": 4.87, "HSE06": 4.75}, {"member": "tetragonal (P4₂/nmc), (112)", "note": "It has left its phase, as it was cut, and its middle fits the polar orthorhombic (Pca2₁) crystal.", "r²SCAN+rVV10": 4.02, "one-shot HSE06": 5.22, "HSE06": 5.1}], "agreement": {"margin": 0.05, "all methods": {"on_each_member's_sign": {"agree": 14, "disagree": 0}, "on_each_pair's_order": {"agree": 78, "disagree": 0, "too_close_to_tell": 13}}, "one-shot HSE06 against r²SCAN+rVV10": {"on_each_member's_sign": {"agree": 14, "disagree": 0}, "on_each_pair's_order": {"agree": 78, "disagree": 0, "too_close_to_tell": 13}, "mean_difference": 1.18, "mean_absolute_difference_as_percent_of_the_mean_size": 29.6, "mean_absolute_difference_in_changes_between_members_as_percent_of_their_mean_size": 8.7}, "HSE06 against r²SCAN+rVV10": {"on_each_member's_sign": {"agree": 11, "disagree": 0}, "on_each_pair's_order": {"agree": 50, "disagree": 0, "too_close_to_tell": 5}, "mean_difference": 1.02, "mean_absolute_difference_as_percent_of_the_mean_size": 25.6, "mean_absolute_difference_in_changes_between_members_as_percent_of_their_mean_size": 15.8}}}, {"quantity": "the crystal's ionisation energy through the film's faces, as their mean, in eV", "methods_and_checks": ["Single points, in VASP unless another code is named, on r²SCAN+rVV10 structures that the learned potential PET-MAD searched, at 0 K with static nuclei. One-shot HSE06 is HSE06's energy and levels on r²SCAN+rVV10's orbitals, without self-consistency. The crystals' ionisation energies in HSE06, one-shot or self-consistent, against 9 from photoemission on oxides and GaN: 7% off on average (our mark is 10%), and 3 are too large in size; the changes between them are 71% off (mark 50%), and 24 of 27 go the right way. This missed our marks. A search with twice the effort, from another seed, found a lower form, by over 0.02 J/m², in 0 of 40 bare films that keep their phase. The largest gain was 0.00 J/m², or 0% of their mean surface energy. The records give the forms so found, but a film with no such start may have missed as much. One-shot gaps are wider than self-consistent ones by 10% in TiO2, 32% in CeO2, and within 5% of them in our other compounds that had both."], "members": [{"member": "antipolar orthorhombic (Pbca), (011)", "note": "It was cut through a plane of cations, which left at least one face grooved or stepped, with its outer plane only partly filled. Its layers here are equal groups of cations in order of their heights as cut, and one may span two planes.", "r²SCAN+rVV10": 7.15, "one-shot HSE06": 7.91}, {"member": "antipolar orthorhombic (Pbca), (201)", "r²SCAN+rVV10": 6.49, "one-shot HSE06": 7.24}, {"member": "antipolar orthorhombic (Pbca), (210)", "r²SCAN+rVV10": 6.32, "one-shot HSE06": 7.07}, {"member": "monoclinic (P2₁/c), (-101)", "r²SCAN+rVV10": 6.7, "one-shot HSE06": 7.44, "HSE06": 7.37}, {"member": "monoclinic (P2₁/c), (011)", "r²SCAN+rVV10": 6.31, "one-shot HSE06": 7.04, "HSE06": 6.97}, {"member": "monoclinic (P2₁/c), (101)", "r²SCAN+rVV10": 6.23, "one-shot HSE06": 6.97, "HSE06": 6.89}, {"member": "monoclinic (P2₁/c), (110)", "r²SCAN+rVV10": 6.13, "one-shot HSE06": 6.86, "HSE06": 6.79}, {"member": "non-polar orthorhombic (Pbcn), (011)", "r²SCAN+rVV10": 7.86, "one-shot HSE06": 8.61, "HSE06": 8.63}, {"member": "non-polar orthorhombic (Pbcn), (101)", "note": "A film that we count as having left this phase is 0.20 J/m² lower in r²SCAN+rVV10. It narrowly fails our marks itself, but is counted as keeping its phase, since it has a thicker film's faces. Any faces with which it leaves its phase are passed over, so its faces needn't be those that it has at other thicknesses.", "r²SCAN+rVV10": 7.24, "one-shot HSE06": 8.0, "HSE06": 7.98}, {"member": "polar orthorhombic (Pca2₁), (011)", "note": "A film that we count as having left this phase is 0.35 J/m² lower in r²SCAN+rVV10. Its faces have over 11 μC/cm² of uncancelled charge. Any faces with which it leaves its phase are passed over, so its faces needn't be those that it has at other thicknesses."}, {"member": "polar orthorhombic (Pca2₁), (101)", "note": "A film that we count as having left this phase is 0.21 J/m² lower in r²SCAN+rVV10. Its faces have over 11 μC/cm² of uncancelled charge. Any faces with which it leaves its phase are passed over, so its faces needn't be those that it has at other thicknesses."}, {"member": "polar orthorhombic (Pca2₁), (110)", "r²SCAN+rVV10": 6.16, "one-shot HSE06": 6.91, "HSE06": 6.83}, {"member": "tetragonal (P4₂/nmc), (100)", "note": "A film that we count as having left this phase is 0.30 J/m² lower in r²SCAN+rVV10. Any faces with which it leaves its phase are passed over, so its faces needn't be those that it has at other thicknesses.", "r²SCAN+rVV10": 7.23, "one-shot HSE06": 7.93, "HSE06": 7.9}, {"member": "tetragonal (P4₂/nmc), (112)", "note": "It has left its phase, as it was cut, and its middle fits the polar orthorhombic (Pca2₁) crystal."}], "agreement": {"margin": 0.05, "all methods": {"on_each_member's_sign": {"agree": 11, "disagree": 0}, "on_each_pair's_order": {"agree": 51, "disagree": 0, "too_close_to_tell": 4}}, "one-shot HSE06 against r²SCAN+rVV10": {"on_each_member's_sign": {"agree": 11, "disagree": 0}, "on_each_pair's_order": {"agree": 51, "disagree": 0, "too_close_to_tell": 4}, "mean_difference": 0.742, "mean_absolute_difference_as_percent_of_the_mean_size": 11.1, "mean_absolute_difference_in_changes_between_members_as_percent_of_their_mean_size": 2.8}, "HSE06 against r²SCAN+rVV10": {"on_each_member's_sign": {"agree": 8, "disagree": 0}, "on_each_pair's_order": {"agree": 26, "disagree": 0, "too_close_to_tell": 2}, "mean_difference": 0.688, "mean_absolute_difference_as_percent_of_the_mean_size": 10.2, "mean_absolute_difference_in_changes_between_members_as_percent_of_their_mean_size": 5.7}}}, {"quantity": "the mean surface stress, in N/m", "methods_and_checks": ["Single points, in VASP unless another code is named, on r²SCAN+rVV10 structures that the learned potential PET-MAD searched, at 0 K with static nuclei. One-shot HSE06 is HSE06's energy and levels on r²SCAN+rVV10's orbitals, without self-consistency. It hasn't been checked against measurements. A search with twice the effort, from another seed, found a lower form, by over 0.02 J/m², in 0 of 40 bare films that keep their phase. The largest gain was 0.00 J/m², or 0% of their mean surface energy. The records give the forms so found, but a film with no such start may have missed as much."], "members": [{"member": "antipolar orthorhombic (Pbca), (011)", "note": "It was cut through a plane of cations, which left at least one face grooved or stepped, with its outer plane only partly filled. Its layers here are equal groups of cations in order of their heights as cut, and one may span two planes.", "r²SCAN+rVV10": 1.62}, {"member": "antipolar orthorhombic (Pbca), (201)", "r²SCAN+rVV10": 3.21}, {"member": "antipolar orthorhombic (Pbca), (210)", "r²SCAN+rVV10": -1.05}, {"member": "monoclinic (P2₁/c), (-101)", "r²SCAN+rVV10": -0.92}, {"member": "monoclinic (P2₁/c), (011)", "r²SCAN+rVV10": 0.25}, {"member": "monoclinic (P2₁/c), (101)", "r²SCAN+rVV10": 0.47}, {"member": "monoclinic (P2₁/c), (110)", "r²SCAN+rVV10": -0.49}, {"member": "non-polar orthorhombic (Pbcn), (011)", "r²SCAN+rVV10": -1.58}, {"member": "non-polar orthorhombic (Pbcn), (101)", "note": "A film that we count as having left this phase is 0.20 J/m² lower in r²SCAN+rVV10. It narrowly fails our marks itself, but is counted as keeping its phase, since it has a thicker film's faces. Any faces with which it leaves its phase are passed over, so its faces needn't be those that it has at other thicknesses.", "r²SCAN+rVV10": 3.47}, {"member": "polar orthorhombic (Pca2₁), (011)", "note": "A film that we count as having left this phase is 0.35 J/m² lower in r²SCAN+rVV10. Its faces have over 11 μC/cm² of uncancelled charge. Any faces with which it leaves its phase are passed over, so its faces needn't be those that it has at other thicknesses."}, {"member": "polar orthorhombic (Pca2₁), (101)", "note": "A film that we count as having left this phase is 0.21 J/m² lower in r²SCAN+rVV10. Its faces have over 11 μC/cm² of uncancelled charge. Any faces with which it leaves its phase are passed over, so its faces needn't be those that it has at other thicknesses."}, {"member": "polar orthorhombic (Pca2₁), (110)", "r²SCAN+rVV10": -0.93}, {"member": "tetragonal (P4₂/nmc), (100)", "note": "A film that we count as having left this phase is 0.30 J/m² lower in r²SCAN+rVV10. Any faces with which it leaves its phase are passed over, so its faces needn't be those that it has at other thicknesses.", "r²SCAN+rVV10": 5.2}, {"member": "tetragonal (P4₂/nmc), (112)", "note": "It has left its phase, as it was cut, and its middle fits the polar orthorhombic (Pca2₁) crystal."}]}, {"quantity": "the vacuum's level beside the polarisation's negative face, over that beside its positive one, in eV", "methods_and_checks": ["Single points, in VASP unless another code is named, on r²SCAN+rVV10 structures that the learned potential PET-MAD searched, at 0 K with static nuclei. One-shot HSE06 is HSE06's energy and levels on r²SCAN+rVV10's orbitals, without self-consistency. It hasn't been checked against measurements. A search with twice the effort, from another seed, found a lower form, by over 0.02 J/m², in 0 of 40 bare films that keep their phase. The largest gain was 0.00 J/m², or 0% of their mean surface energy. The records give the forms so found, but a film with no such start may have missed as much."], "members": [{"member": "polar orthorhombic (Pca2₁), (011)", "note": "A film that we count as having left this phase is 0.35 J/m² lower in r²SCAN+rVV10. Its faces have over 11 μC/cm² of uncancelled charge. Any faces with which it leaves its phase are passed over, so its faces needn't be those that it has at other thicknesses.", "r²SCAN+rVV10": 1.74, "r²SCAN": 1.74, "PBEsol": 1.59, "LDA": 1.57}, {"member": "polar orthorhombic (Pca2₁), (101)", "note": "A film that we count as having left this phase is 0.21 J/m² lower in r²SCAN+rVV10. Its faces have over 11 μC/cm² of uncancelled charge. Any faces with which it leaves its phase are passed over, so its faces needn't be those that it has at other thicknesses.", "r²SCAN+rVV10": 2.12, "r²SCAN": 2.13, "PBEsol": 1.96, "LDA": 1.95}], "agreement": {"margin": 0.05, "all methods": {"on_each_member's_sign": {"agree": 2, "disagree": 0}, "on_each_pair's_order": {"agree": 1, "disagree": 0}}, "r²SCAN against r²SCAN+rVV10": {"on_each_member's_sign": {"agree": 2, "disagree": 0}, "on_each_pair's_order": {"agree": 1, "disagree": 0}, "mean_difference": 0.005, "mean_absolute_difference_as_percent_of_the_mean_size": 0.3, "mean_absolute_difference_in_changes_between_members_as_percent_of_their_mean_size": 2.6}, "PBEsol against r²SCAN+rVV10": {"on_each_member's_sign": {"agree": 2, "disagree": 0}, "on_each_pair's_order": {"agree": 1, "disagree": 0}, "mean_difference": -0.155, "mean_absolute_difference_as_percent_of_the_mean_size": 8.0, "mean_absolute_difference_in_changes_between_members_as_percent_of_their_mean_size": 2.6}, "LDA against r²SCAN+rVV10": {"on_each_member's_sign": {"agree": 2, "disagree": 0}, "on_each_pair's_order": {"agree": 1, "disagree": 0}, "mean_difference": -0.17, "mean_absolute_difference_as_percent_of_the_mean_size": 8.8, "mean_absolute_difference_in_changes_between_members_as_percent_of_their_mean_size": 0.0}}}, {"quantity": "the polar shift in the film's middle, as a percentage of the crystal's", "methods_and_checks": ["Single points, in VASP unless another code is named, on r²SCAN+rVV10 structures that the learned potential PET-MAD searched, at 0 K with static nuclei. One-shot HSE06 is HSE06's energy and levels on r²SCAN+rVV10's orbitals, without self-consistency. It hasn't been checked against measurements. A search with twice the effort, from another seed, found a lower form, by over 0.02 J/m², in 0 of 40 bare films that keep their phase. The largest gain was 0.00 J/m², or 0% of their mean surface energy. The records give the forms so found, but a film with no such start may have missed as much."], "members": [{"member": "polar orthorhombic (Pca2₁), (011)", "note": "A film that we count as having left this phase is 0.35 J/m² lower in r²SCAN+rVV10. Its faces have over 11 μC/cm² of uncancelled charge. Any faces with which it leaves its phase are passed over, so its faces needn't be those that it has at other thicknesses.", "r²SCAN+rVV10": 39.0}, {"member": "polar orthorhombic (Pca2₁), (101)", "note": "A film that we count as having left this phase is 0.21 J/m² lower in r²SCAN+rVV10. Its faces have over 11 μC/cm² of uncancelled charge. Any faces with which it leaves its phase are passed over, so its faces needn't be those that it has at other thicknesses.", "r²SCAN+rVV10": 52.0}, {"member": "polar orthorhombic (Pca2₁), (110)", "r²SCAN+rVV10": 99.0}]}]}